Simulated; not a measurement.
{"formula": "RuSbTe", "space_group": "P2_1/c", "property": "point defect", "of": {"defect": "F on Te's site"}, "method": {"name": "r²SCAN supercell at one k-point, searched from several starting structures in PBEsol, corrected for its size, and set against HSE06's band edges", "program": "VASP 6.6.1, with our DFT code for the band edges and the permittivity, and pydefect 0.10.1 for the correction", "known_error": "Twenty donors' levels were 0.15 eV from measured ones on average, but the seven deeper than 0.1 eV were 0.4 off and the worst 1.4; formation energies were 0.5 eV off for Schottky and Frenkel pairs, nearly all in halides, and a like calculation of neutral oxygen vacancies was 0.8 eV off."}, "notes": ["Charges from +1 to −1 were calculated, in a supercell of 48 atoms whose images lie 9.8 Å apart. There, at one mean-value k-point, away from Γ, VASP relaxed eleven defect structures with PBEsol, and then, with r²SCAN, the best at each charge that the defect held. A relaxation stops, often at its first step in the second functional, once it is predicted to gain under 4 meV more in the first or 8 meV in the second, and that gain is counted. One that runs out of steps may have up to 50 meV left. The size correction (after Kumagai and Oba) uses a static permittivity of 30 to 31 by axis.", "F₂ is taken as no richer than at 1000 K and 1 bar, and all else is at 0 K.", "Only the nearest neighbours are listed, so longer bonds may be left out."], "caution": "The crystal's structure or ground state is in some doubt; see the notes after the results.", "structure": {"cell": {"a": 6.648, "b": 6.565, "c": 6.712, "beta": 113.97}, "sites": [["Ru", "4e", 0.2233, 0.0003, 0.2062], ["Sb", "4e", 0.3591, 0.1396, 0.618], ["Te", "4e", 0.1538, 0.635, 0.3201]], "relaxed_in": "r²SCAN", "starting_structure": "a calculated one from the Materials Project"}, "values": {"host_band_gap_eV": 1.07, "stable_charges": [1, -1], "further_charges_may_be_stable": true, "transition_levels": [{"charges": "+1/-1", "above_valence_band_eV": 0.49, "below_conduction_band_eV": 0.57}], "formation_energy_with_fermi_level_at_valence_band_top_eV": {"+1": 2.06, "0": 2.58, "-1": 3.05}, "formation_energy_with_fermi_level_in_mid_gap_eV": 2.52, "growth_for_these_energies": {"favours_the_defect": "most", "chemical_potentials_from_elements_at_0_K_eV": {"F": -3.17, "Te": -0.65}, "in_equilibrium_with": ["elemental Ru", "solid RuSb₂ from the Materials Project", "solid SbF₃ from the Materials Project"]}, "capture_of_a_carrier": {"charge_before": 1, "captures": "electron", "zero_phonon_line_eV": 0.54, "relaxation_energy_eV": 0.28, "mean_phonon_energy_meV": 22, "huang_rhys_factor": null, "classical_barrier_to_nonradiative_capture_eV": 0.06, "emission_peak_if_radiative_eV": null, "emission_width_at_300_K_eV": null}}, "ground_state": {"method": "r²SCAN", "program": "our DFT code", "energy_above_hull_meV_per_atom": 18, "magnetic_order": "none"}, "notes_on_the_results": {"notes": ["Aligned by the mean electrostatic potential, HSE06's valence-band top lies 0.30 eV below r²SCAN's, and its conduction-band bottom 0.07 eV above r²SCAN's, whose gap is 0.69 eV with the supercell's settings. These values leave out spin–orbit coupling, which hardly changes the ground state's gap. Unless it is said below, a deep level stays put while those edges move, so its depth changes by that edge's shift.", "The level (+1/−1) takes more than one electron at once, but there the charge 0 lies 0.03 eV higher, so near that a negative U isn't shown.", "At a charge of +1, it has 2 Ru at 2.21 Å, where Te had 3 Ru at 2.60 Å and 1 Sb at 2.91 Å (of which 1 Ru is now 3.05 Å away and 1 Sb is now 3.33 Å away), and lies 0.4 Å off the site. At a charge of −1, it has 1 Sb at 2.06 Å, where Te had 3 Ru at 2.60 Å and 1 Sb at 2.91 Å (of which 3 Ru are now 2.88 to 3.27 Å away), and lies 0.8 Å off the site.", "At a charge of +1 the defect can capture an electron from the conduction-band bottom, which frees 0.54 eV. The atoms then move, by 6.7 amu^½ Å in mass-weighted distance, and give 0.28 eV to phonons, so the emission peaks at 0.27 eV. Of that relaxation, 0.02 eV is the correction for the cell's size, mostly for the ions' polarisation beyond it. The motion and its forces are only those within the cell. By the forces that set off that motion, the phonons' mean energy is 22 meV, and so the Huang–Rhys factor is 13. That makes the band 0.18 eV wide at half its height in the cold, and 0.29 eV at 300 K. The two states' parabolas cross 0.06 eV up, which is the classical barrier to capture without light. Any error in HSE06's gap passes into these energies. This capture is at the level (+1/0), 0.52 eV above the valence-band top and 0.54 eV below the conduction-band bottom. That isn't among the levels above, since the state at a charge of 0 misses being stable by 0.03 eV where it comes nearest. In that state, with one unpaired electron and 74% of the atoms' spin on two Ru, it has 1 Sb at 2.07 Å, where Te had 3 Ru at 2.60 Å and 1 Sb at 2.91 Å (of which 3 Ru are now 2.89 to 3.13 Å away), and lies 0.8 Å off the site. Stiff modes rule the phonons' mean energy, and far softer ones the atoms' motion, so that Huang–Rhys factor can't be trusted. By these energies so much of what the capture frees goes to phonons that it would hardly give light, so its peak and width are only for information. In our tests in GaN, this method's emission peaks were 0.15 to 0.9 eV too low.", "The remaining notes are on the crystal's structure and ground state.", "The crystal lies 18 meV per atom above another structure of this formula, one from our own calculations in space group P2_1/c too but with its atoms arranged differently.", "Without spin–orbit coupling, a narrow gap in r²SCAN of a compound of Sb, Te, Hg or Tl can be too wide as well as too narrow."]}, "run_times": {"this_property": ["Our DFT code, r²SCAN single point (12 atoms, 32 k-points): 10 s on 4 vCPUs (AMD EPYC).", "Our DFT code, HSE06 single point with band energies (12 atoms, 64 k-points, bands at 4 k-points): 3.8 min on 16 vCPUs (AMD EPYC).", "Our DFT code, HSE06 single point (12 atoms, 64 k-points): 2.6 min on 16 vCPUs (AMD EPYC).", "Our DFT code, r²SCAN single point with band energies (12 atoms, 72 k-points, bands at 4 k-points): 14 s on 4 vCPUs (AMD EPYC).", "Our DFT code, r²SCAN DFPT Γ-point phonons, permittivity and Born charges with their ground state (12 atoms, 96 k-points, further k-points of its own for the field's response): 2.8 min on 16 vCPUs (AMD EPYC).", "pydefect, finite-size charge corrections, 11 runs: 2 s each on 4 vCPUs, summing to 22 s.", "Its runs, timed or not, include those on the perfect crystal, and any on an element, but not those behind its hull of competing phases."]}}